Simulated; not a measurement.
{"film": "amorphous In–Ga–Zn oxide (In:Ga:Zn = 1:3:6)", "defect": "one added H", "method": "Plane-wave PAW DFT in VASP 6.6.1, with the potentials In_d, Ga_d_GW, Zn, O and H, at 450 eV, in a periodic amorphous cell of about 72 metal atoms, made self-consistent at the one k-point (¼, ¼, ¼). Each run begins with a rough one in PBEsol, which in a charged cell gives a BRMIX warning, as it starts from neutral atoms. Every run is a single point at a structure that r²SCAN relaxed in our DFT code, in a cell that a learned potential had quenched. A defect's structure is a minimum from a search about one site. It needn't be the lowest there, nor its charge the stable one. The cell has one defect for about 100 O, and a uniform background cancels any charge. Its O are matched to the perfect film's by the least movement, which also names any vacant site, and a distance from the defect is from the nearest of that site and its H. r²SCAN and LAK are meta-GGAs, and HSE06 is a screened hybrid. A quadrupole coupling, as NMR sees it, is C_Q = eQV_zz/h, where V_zz is the largest principal value in size of the electric field gradient at the nucleus, with the atoms at rest and no spin. η is that tensor's asymmetry, from 0 to 1, and near 1 the sign of C_Q means little. Q is 2.85783 for ²H, −25.58 for ¹⁷O, 772 for ¹¹⁵In, 107 for ⁷¹Ga and 122 for ⁶⁷Zn, in mb (Pyykkö, Mol. Phys. 116, 1328, 2018), the last good to 8%. The cores are frozen, so their polarisation is left out. The atoms described are any H, any hydroxyl's O, the nearest metal to any H on metal and, where electrons are trapped, the nearby metal or pair of metals whose spheres gain most s electrons in r²SCAN. Beside an H, those must also match the metals that hold the electrons in our DFT code. If that leaves no O or no metal, the most changed one is added, which is that within 4 Å whose 1s level the defect moves most, up or down. In, Ga and Zn count as bonded to O within 2.65, 2.35 and 2.5 Å, and to H within 2.45, 2.2 and 2.25, and H to O within 1.3.", "film's_making": "The film is modelled by 8 cubic, periodic and stoichiometric cells of 154 atoms, with no surface and no hydrogen of their own. A learned potential cooled each from a melt, at 10 K/ps from 1,900 to 700 K, at no pressure. r²SCAN relaxed the cells to zero pressure, though a cube keeps a shear stress of about 1 GPa, and aged them: it put a vacancy (neutral, and +2) or a proton at each O, or a hydride beside each metal atom, relaxed, undid that and relaxed again, and kept any form that was over 0.04 eV lower with no O–O or metal–metal bond. A wider search can still find lower ones. A sputtered or ALD film isn't made so, and its structure may differ.", "known_errors": "Against PySCF's r²SCAN with all electrons in 11 small molecules, the gradients at In, Ga and Zn were on average 10 to 12% too small with the usual potentials, and 2 to 4% with semicore ones, which free the next s and p shells. With either they were about 4% too small at O, and 3% too large at H. In four cells of amorphous InGaZnO₄, semicore potentials raised In's by 10%, Ga's by 9% and Zn's by 4%. No value here is corrected for that. In five defects' cells with the usual potentials, a cutoff of 600 eV or four k-points moved an element's in r²SCAN by under 1% on average. No larger cell was tried, and no second code has repeated a film.", "lab_check": "Against seven measured couplings of Zn, Ga and O in crystalline oxides and hydroxides, r²SCAN's median miss was 20%, which misses our bar of 15%, LAK's 20% and HSE06's 18%. r²SCAN's were 20 to 26% too small at three Ga, 43% at the one Zn, and up to 17% too large at three O. With semicore potentials, which we tried afterwards, its median miss was 18%. We found none at In or H, or in a film.", "series": "Quadrupole couplings: added H atoms in amorphous In–Ga–Zn oxide (In:Ga:Zn = 1:3:6)", "cell": {"name": "cell 1, site 139", "atoms_with_no_defect": "In7 Ga21 Zn42 O84", "side_Å": 12.53, "film's_density_g/cm³": 5.44}, "charge": "−1", "hydrogen_is": "a hydroxyl", "atoms_within_4_Å_of_the_defect_or_described_below,_by_their_numbers_in_this_cell,_xyz_in_Å": "H 154: 0.00 0.00 0.00; O 125: -0.52 0.37 -0.77; O 139: 0.95 -0.60 1.24; Ga 16: -0.10 2.30 -0.77; Zn 61: -2.30 -0.66 -1.13; In 6: 1.50 -0.09 -2.19; In 2: -0.72 -0.26 2.61; Zn 51: 0.43 -2.65 1.23; O 87: 1.42 1.99 -1.73; O 115: -2.52 0.11 1.70; Ga 9: 2.75 -0.13 1.50; O 132: 0.49 3.03 0.82; O 106: 1.01 -2.21 -2.18; O 121: -1.33 -2.33 2.27; O 113: -2.20 2.79 0.69; Ga 18: -0.90 2.92 1.99; O 118: -2.02 -0.77 -3.05; O 81: -0.41 1.71 3.32; O 93: -3.11 -2.18 -0.12; O 127: -3.60 0.88 -1.21; Zn 28: 2.85 2.67 -0.58; O 119: 3.58 1.52 0.85; O 83: -0.37 -3.97 0.01; Ga 12: 3.88 -0.91 -1.14", "about_this_form": ["A wider search in r²SCAN has since found a lower form at this site and charge.", "Its H is bonded as at charge +1, and metals nearby trap the two further electrons. Except in Ga-rich films with no In, such forms nearly always lie over their site's form at +1 in HSE06, even with the Fermi level at the conduction edge."], "nuclei": [{"nucleus": "²H of atom 154", "is": "a hydroxyl's H", "neighbours_(and_how_many_O_each_metal_has)": "nearest O at 0.999 and 1.67 Å; its O has Ga at 1.97 Å (4 O), Zn at 2.09 Å (4 O), In at 2.52 Å (4 O)", "C_Q_MHz": {"r²SCAN": 0.195, "LAK": 0.193, "HSE06": 0.195}, "η": {"r²SCAN": 0.04, "LAK": 0.04, "HSE06": 0.04}}, {"nucleus": "¹⁷O of atom 125", "is": "a hydroxyl's O", "neighbours_(and_how_many_O_each_metal_has)": "Ga at 1.97 Å (4 O), Zn at 2.09 Å (4 O), In at 2.52 Å (4 O); H at 0.999 Å", "from_the_defect_Å": 1.0, "in_the_perfect_film": "Ga at 1.87 Å (4 O), Zn at 1.94 Å (4 O), In at 2.12 Å (5 O)", "moved_from_there_Å": 0.36, "in_the_perfect_film_in_r²SCAN": {"C_Q_MHz": 4.53, "η": 0.78}, "C_Q_MHz": {"r²SCAN": 4.33, "LAK": -4.39, "HSE06": 4.39}, "η": {"r²SCAN": 0.92, "LAK": 0.98, "HSE06": 0.92}}, {"nucleus": "⁷¹Ga of atom 12", "is": "a metal with a share of the trapped electrons", "neighbours": "O at 1.87, 1.91 and 1.96 Å; nearest metal In at 2.73 Å", "from_the_defect_Å": 4.15, "in_the_perfect_film": "O at 1.81, 1.85, 1.87 and 1.91 Å; nearest metal Zn at 2.79 Å", "moved_from_there_Å": 1.17, "s_electrons_gained_in_r²SCAN": 0.1, "in_the_perfect_film_in_r²SCAN": {"C_Q_MHz": -15.9, "η": 0.68}, "C_Q_MHz": {"r²SCAN": 17.1, "LAK": 17.8, "HSE06": 17.8}, "η": {"r²SCAN": 0.6, "LAK": 0.72, "HSE06": 0.63}}, {"nucleus": "¹¹⁵In of atom 6", "is": "a metal with a share of the trapped electrons", "neighbours": "O at 2.13, 2.14, 2.17 and 2.52 Å; nearest metal Ga at 2.73 Å", "from_the_defect_Å": 2.66, "in_the_perfect_film": "O at 2.05, 2.11, 2.12, 2.15 and 2.35 Å; nearest metal Ga at 2.90 Å", "moved_from_there_Å": 1.16, "s_electrons_gained_in_r²SCAN": 0.09, "in_the_perfect_film_in_r²SCAN": {"C_Q_MHz": 240, "η": 0.42}, "C_Q_MHz": {"r²SCAN": 329, "LAK": 331, "HSE06": 349}, "η": {"r²SCAN": 0.38, "LAK": 0.38, "HSE06": 0.38}}], "other_atoms_within_4_Å": {"columns": "the atom (and its neighbours), its distance from the defect in Å, C_Q in MHz in the perfect film in r²SCAN, the same here in r²SCAN, LAK and HSE06, and η here in r²SCAN", "rows": ["O 139 (InGaZn) 1.67 5.91 -4.68 -4.46 -4.89 0.63", "Ga 16 (4 O) 2.42 12.4 19.8 19.9 20.5 0.40", "Zn 61 (4 O) 2.65 -18.8 -13.3 -13.5 -13.8 0.65", "In 2 (5 O) 2.72 -197 241 239 254 0.71", "Zn 51 (4 O) 2.96 22.3 -21.6 -21.8 -22.5 0.80", "O 87 (InGaZn) 3.00 4.05 2.41 2.20 2.56 0.67", "O 115 (In2Zn) 3.05 4.59 -4.51 -4.14 -4.81 0.96", "Ga 9 (4 O) 3.14 20.9 21.2 21.2 22.0 0.43", "O 132 (Ga2Zn) 3.18 4.99 4.81 4.44 5.04 0.58", "O 106 (InGaZn) 3.26 5.11 4.82 4.52 5.01 0.34", "O 121 (InGaZn2) 3.52 -3.76 3.80 3.64 3.89 0.95", "O 113 (InGaZn) 3.62 4.17 3.61 3.40 3.76 0.83", "Ga 18 (4 O) 3.65 24.0 23.1 23.0 23.9 0.46", "O 118 (GaZn2, was InGaZn2) 3.74 -2.85 5.21 4.83 5.37 0.60", "O 81 (In2Ga, was In2GaZn) 3.76 5.38 5.22 4.79 5.51 0.27", "O 93 (GaZn3) 3.79 -2.06 -2.65 -2.59 -2.71 0.36", "O 127 (InZn3) 3.90 2.28 1.37 1.32 1.39 0.78", "Zn 28 (4 O) 3.95 -14.7 15.0 15.3 15.4 0.83", "O 119 (GaZn3) 3.98 -2.56 -2.32 -2.31 -2.34 0.82", "O 83 (GaZn3) 3.99 -1.27 -1.45 -1.42 -1.47 0.77"]}, "run_times": ["r²SCAN ground state, with core levels and field gradients, in VASP, 2 runs (154 to 155 atoms): 414 to 493 s each on 16 vCPUs (Intel Xeon).", "LAK ground state, with core levels and field gradients, in VASP (155 atoms): 773 s on 16 vCPUs (AMD EPYC).", "HSE06 ground state, with core levels and field gradients, in VASP (155 atoms): 2,229 s on 16 vCPUs (Intel Xeon)."]}